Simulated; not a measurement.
{"series": "Ions by the loss of NMe2 from In(NMe2)X2, in the gas", "what_changes": "the ligand X", "about": "These values are gathered from the members' own records, and the series may have further members that aren't given here. A pair of members is compared in the methods that have both. The methods disagree on it if two put it in opposite orders, each by more than any stated margin, and it's otherwise too close to tell if one is within that margin. Signs are counted likewise. A percentage is null where the mean size is within the margin. Agreement between methods doesn't show that they're right.", "quantities": [{"quantity": "the threshold at 0 K of dissociative attachment, with the electron on what is lost, in eV", "methods_and_checks": ["A threshold is the least energy that an electron has to bring for the parts at rest, with no barrier or resonance calculated, and a negative one means that the step gives out energy. Single points in PySCF, in a triple-zeta basis with diffuse functions (quadruple zeta for CCSD(T)), on ωB97X-D3(BJ) structures, with a shared spin–orbit shift and, unless the value is vertical, zero-point energy. A member may never have been made. Each ion has the lowest form that any start reached. Other isomers weren't searched for, and may lie lower. Thresholds of attachment aren't checked against measurements."], "members": [{"member": "e⁻ + InH2(NMe2) → InH2 + NMe2⁻ (X = H)", "ωB97M-V": 2.23, "PBE0-D3(BJ)": 2.16, "r²SCAN-D4": 2.06, "B2GP-PLYP-D3(BJ)": 2.32, "CCSD(T)": 2.3}, {"member": "e⁻ + InMe2(NMe2) → InMe2 + NMe2⁻ (X = Me)", "ωB97M-V": 2.22, "PBE0-D3(BJ)": 2.14, "r²SCAN-D4": 2.03, "B2GP-PLYP-D3(BJ)": 2.26, "CCSD(T)": 2.29}, {"member": "e⁻ + InCl2(NMe2) → InCl2 + NMe2⁻ (X = Cl)", "ωB97M-V": 1.9, "PBE0-D3(BJ)": 1.8, "r²SCAN-D4": 1.68, "B2GP-PLYP-D3(BJ)": 1.94, "CCSD(T)": 1.97}], "agreement": {"margin": 0.05, "all methods": {"on_each_member's_sign": {"agree": 3, "disagree": 0}, "on_each_pair's_order": {"agree": 2, "disagree": 0, "too_close_to_tell": 1}}, "PBE0-D3(BJ) against ωB97M-V": {"on_each_member's_sign": {"agree": 3, "disagree": 0}, "on_each_pair's_order": {"agree": 2, "disagree": 0, "too_close_to_tell": 1}, "mean_difference": -0.0833, "mean_absolute_difference_as_percent_of_the_mean_size": 3.9, "mean_absolute_difference_in_changes_between_members_as_percent_of_their_mean_size": 9.1}, "r²SCAN-D4 against ωB97M-V": {"on_each_member's_sign": {"agree": 3, "disagree": 0}, "on_each_pair's_order": {"agree": 2, "disagree": 0, "too_close_to_tell": 1}, "mean_difference": -0.193, "mean_absolute_difference_as_percent_of_the_mean_size": 9.1, "mean_absolute_difference_in_changes_between_members_as_percent_of_their_mean_size": 15.2}, "B2GP-PLYP-D3(BJ) against ωB97M-V": {"on_each_member's_sign": {"agree": 3, "disagree": 0}, "on_each_pair's_order": {"agree": 2, "disagree": 0, "too_close_to_tell": 1}, "mean_difference": 0.0567, "mean_absolute_difference_as_percent_of_the_mean_size": 2.7, "mean_absolute_difference_in_changes_between_members_as_percent_of_their_mean_size": 15.2}, "CCSD(T) against ωB97M-V": {"on_each_member's_sign": {"agree": 3, "disagree": 0}, "on_each_pair's_order": {"agree": 2, "disagree": 0, "too_close_to_tell": 1}, "mean_difference": 0.07, "mean_absolute_difference_as_percent_of_the_mean_size": 3.3, "mean_absolute_difference_in_changes_between_members_as_percent_of_their_mean_size": 0.0}}}, {"quantity": "the threshold at 0 K of dissociative ionisation, in eV", "methods_and_checks": ["A threshold is the least energy that an electron has to bring for the parts at rest, with no barrier or resonance calculated, and a negative one means that the step gives out energy. Single points in PySCF, in a triple-zeta basis with diffuse functions (quadruple zeta for CCSD(T)), on ωB97X-D3(BJ) structures, with a shared spin–orbit shift and, unless the value is vertical, zero-point energy. A member may never have been made. Each ion has the lowest form that any start reached. Other isomers weren't searched for, and may lie lower. The check that follows covers only the members that are marked as within it. On 16 measured thresholds of dissociative ionisation (of halomethanes, three hydrides and three carbonyls), ωB97M-V is off by a mean of 0.25 eV (2.1%), which passes the limit of 3% that was set beforehand, as do its trends."], "members": [{"member": "e⁻ + InH2(NMe2) → InH2⁺ + NMe2 + 2 e⁻ (X = H)", "ωB97M-V": 9.36, "PBE0-D3(BJ)": 9.27, "r²SCAN-D4": 9.26, "B2GP-PLYP-D3(BJ)": 9.43, "CCSD(T)": 9.49}, {"member": "e⁻ + InMe2(NMe2) → InMe2⁺ + NMe2 + 2 e⁻ (X = Me)", "ωB97M-V": 8.51, "PBE0-D3(BJ)": 8.35, "r²SCAN-D4": 8.32, "B2GP-PLYP-D3(BJ)": 8.51, "CCSD(T)": 8.65}, {"member": "e⁻ + InCl2(NMe2) → InCl2⁺ + NMe2 + 2 e⁻ (X = Cl)", "ωB97M-V": 10.46, "PBE0-D3(BJ)": 10.34, "r²SCAN-D4": 10.31, "B2GP-PLYP-D3(BJ)": 10.54, "CCSD(T)": 10.6}], "agreement": {"margin": 0.05, "all methods": {"on_each_member's_sign": {"agree": 3, "disagree": 0}, "on_each_pair's_order": {"agree": 3, "disagree": 0}}, "PBE0-D3(BJ) against ωB97M-V": {"on_each_member's_sign": {"agree": 3, "disagree": 0}, "on_each_pair's_order": {"agree": 3, "disagree": 0}, "mean_difference": -0.123, "mean_absolute_difference_as_percent_of_the_mean_size": 1.3, "mean_absolute_difference_in_changes_between_members_as_percent_of_their_mean_size": 3.6}, "r²SCAN-D4 against ωB97M-V": {"on_each_member's_sign": {"agree": 3, "disagree": 0}, "on_each_pair's_order": {"agree": 3, "disagree": 0}, "mean_difference": -0.147, "mean_absolute_difference_as_percent_of_the_mean_size": 1.6, "mean_absolute_difference_in_changes_between_members_as_percent_of_their_mean_size": 4.6}, "B2GP-PLYP-D3(BJ) against ωB97M-V": {"on_each_member's_sign": {"agree": 3, "disagree": 0}, "on_each_pair's_order": {"agree": 3, "disagree": 0}, "mean_difference": 0.05, "mean_absolute_difference_as_percent_of_the_mean_size": 0.5, "mean_absolute_difference_in_changes_between_members_as_percent_of_their_mean_size": 4.1}, "CCSD(T) against ωB97M-V": {"on_each_member's_sign": {"agree": 3, "disagree": 0}, "on_each_pair's_order": {"agree": 3, "disagree": 0}, "mean_difference": 0.137, "mean_absolute_difference_as_percent_of_the_mean_size": 1.4, "mean_absolute_difference_in_changes_between_members_as_percent_of_their_mean_size": 0.5}}}, {"quantity": "the threshold at 0 K of dissociative attachment, with the electron on what remains, in eV", "methods_and_checks": ["A threshold is the least energy that an electron has to bring for the parts at rest, with no barrier or resonance calculated, and a negative one means that the step gives out energy. Single points in PySCF, in a triple-zeta basis with diffuse functions (quadruple zeta for CCSD(T)), on ωB97X-D3(BJ) structures, with a shared spin–orbit shift and, unless the value is vertical, zero-point energy. A member may never have been made. Each ion has the lowest form that any start reached. Other isomers weren't searched for, and may lie lower. Thresholds of attachment aren't checked against measurements."], "members": [{"member": "e⁻ + InH2(NMe2) → InH2⁻ + NMe2 (X = H)", "ωB97M-V": 1.34, "PBE0-D3(BJ)": 1.24, "r²SCAN-D4": 1.16, "B2GP-PLYP-D3(BJ)": 1.46, "CCSD(T)": 1.4}, {"member": "e⁻ + InMe2(NMe2) → InMe2⁻ + NMe2 (X = Me)", "ωB97M-V": 1.46, "PBE0-D3(BJ)": 1.38, "r²SCAN-D4": 1.26, "B2GP-PLYP-D3(BJ)": 1.49, "CCSD(T)": 1.48}, {"member": "e⁻ + InCl2(NMe2) → InCl2⁻ + NMe2 (X = Cl)", "ωB97M-V": -0.94, "PBE0-D3(BJ)": -1.01, "r²SCAN-D4": -1.12, "B2GP-PLYP-D3(BJ)": -0.94, "CCSD(T)": -0.87}], "agreement": {"margin": 0.05, "all methods": {"on_each_member's_sign": {"agree": 3, "disagree": 0}, "on_each_pair's_order": {"agree": 2, "disagree": 0, "too_close_to_tell": 1}}, "PBE0-D3(BJ) against ωB97M-V": {"on_each_member's_sign": {"agree": 3, "disagree": 0}, "on_each_pair's_order": {"agree": 3, "disagree": 0}, "mean_difference": -0.0833, "mean_absolute_difference_as_percent_of_the_mean_size": 6.7, "mean_absolute_difference_in_changes_between_members_as_percent_of_their_mean_size": 1.3}, "r²SCAN-D4 against ωB97M-V": {"on_each_member's_sign": {"agree": 3, "disagree": 0}, "on_each_pair's_order": {"agree": 3, "disagree": 0}, "mean_difference": -0.187, "mean_absolute_difference_as_percent_of_the_mean_size": 15.0, "mean_absolute_difference_in_changes_between_members_as_percent_of_their_mean_size": 0.8}, "B2GP-PLYP-D3(BJ) against ωB97M-V": {"on_each_member's_sign": {"agree": 3, "disagree": 0}, "on_each_pair's_order": {"agree": 2, "disagree": 0, "too_close_to_tell": 1}, "mean_difference": 0.05, "mean_absolute_difference_as_percent_of_the_mean_size": 4.0, "mean_absolute_difference_in_changes_between_members_as_percent_of_their_mean_size": 5.0}, "CCSD(T) against ωB97M-V": {"on_each_member's_sign": {"agree": 3, "disagree": 0}, "on_each_pair's_order": {"agree": 3, "disagree": 0}, "mean_difference": 0.05, "mean_absolute_difference_as_percent_of_the_mean_size": 4.0, "mean_absolute_difference_in_changes_between_members_as_percent_of_their_mean_size": 2.1}}}]}